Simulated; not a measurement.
{"formula": "Mg5VO6", "space_group": "C2/m", "property": "effective masses", "method": {"name": "r²SCAN+U without spin–orbit coupling or phonons, as the bare bands' conductivity masses, averaged over each edge's carriers at 300 K", "program": "The DFT code and BoltzTraP2 26.3.1"}, "notes": ["A carrier's mass is the harmonic mean over directions.", "The distance to the next band is the least at one k-point, among the states within 0.1 eV of the edge.", "The moments are held in their order, which a real crystal may have lost at 300 K. Another order, even of nearly the same energy, can halve or double a heavy mass.", "These masses can depend strongly on the U, and with the same U two codes differed by a quarter in one of our tests. Real carriers in such a crystal may hop as small polarons, which are left out.", "The remaining notes are on the crystal's structure and ground state.", "In our tests on oxides, the gap in r²SCAN with a U missed measured ones by 0.5 eV on average, and was about as often too wide as too narrow.", "r²SCAN+U can choose the wrong magnetic order, or give one to a crystal that really has none."], "caution": "Some of these results are doubtful; see the notes after them.", "structure": {"cell": {"a": 5.18, "b": 8.975, "c": 5.179, "beta": 109.47}, "sites": [["Mg", "2a", 0, 0, 0], ["Mg", "4g", 0, 0.3336, 0], ["Mg", "4h", 0, 0.1669, 0.5], ["V", "2d", 0, 0.5, 0.5], ["O", "4i", 0.2455, 0, 0.755], ["O", "8j", 0.2457, 0.1698, 0.2471]], "relaxed_in": "r²SCAN+U (U = 1 eV on V)", "starting_structure": "a calculated one from the Alexandria database"}, "values": {"electron_mass_mₑ": 0.38, "electron_masses_by_direction_mₑ": {"at 34° from c": 0.38, "at 34° from the normal to the bc plane": 0.38, "along b": 0.38}, "electron_density_of_states_mass_mₑ": 0.37, "effective_density_of_conduction_states_at_300_K_per_cm3": 5.7e+18, "distance_to_the_next_conduction_band_of_its_spin_eV": 1.4, "hole_mass_mₑ": 13, "hole_masses_by_direction_mₑ": {"at 4° from a": 7.4, "at 4° from the normal to the ab plane": 20, "along b": 22}, "hole_density_of_states_mass_mₑ": 11, "effective_density_of_valence_states_at_300_K_per_cm3": 9.4e+20, "distance_to_the_next_valence_band_of_its_spin_eV": 0.0}, "ground_state": {"method": "r²SCAN+U", "program": "dft", "energy_above_hull_meV_per_atom": 10, "magnetic_order": "antiferromagnetic"}, "notes_on_the_results": {"notes": ["The magnetic cell is twice as large as the crystal's primitive cell. That folds the bands, so the next band can be the same one, brought from another wavevector.", "The remaining notes are on the crystal's structure and ground state.", "The lowest calculated mixture of competing phases rests on the fitted energy of V, with which that metal's compounds are usually off by 0.1 eV for each of its atoms, and seldom by over 0.3. Alloys and other metal-rich compounds of V are left out in r²SCAN+U, and one of them might lower the mixture."], "on_the_method": {"known_error": "We have no test on magnets or on bands as narrow as its holes', whose masses depend strongly on the functional and the U, and whose real carriers often hop as small polarons."}}, "run_times": {"this_property": ["r²SCAN+U single point with band energies, 6 runs (24 atoms, 216 k-points, spin-polarised): from 21 s (bands at 76 k-points) to 79 s (bands at 320 k-points) on 16 vCPUs, summing to 4.6 min.", "BoltzTraP2, band interpolation and Boltzmann transport (24 atoms, 8 bands, 480 irreducible k-points): 30 s on 4 vCPUs (Intel Xeon).", "Together these used 75 vCPU-minutes."]}}